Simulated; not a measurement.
{"formula": "NiTiO3", "space_group": "P1", "property": "relaxed structure and formation energy", "method": {"name": "r²SCAN+U (U = 2.4 eV on Ni and 1.4 eV on Ti)", "program": "dft", "known_error": "On oxides and halides with a U in our tests, it missed measured formation enthalpies by 0.03 eV per atom and volumes by 1% on average. Its competing phases and elements may have used any of our builds. Put on one zero, their energies agreed within 0.13 meV per atom in nine of ten, but about one magnetic run in fifty ended in another state."}, "notes": ["A learned potential took the relaxation's first steps, and DFT finished it. No distortion of lower symmetry was looked for, except any that an order of spins or orbitals brings, so the crystal may be unstable against one.", "The hull is built from a list of measured and predicted phases of these elements, in the same method. Most of those were relaxed by a learned potential and then loosely by DFT, which in a few left the potential's cell as it was.", "The energies of the metals with a U, and of O₂, F₂ and Cl₂, each have a shift that is fitted to measured formation enthalpies.", "A label such as Ni1 counts that element's sites, in the structure's order.", "The formation energy is relative to Ni's fitted energy, Ti's fitted energy and O₂'s fitted energy.", "In our tests on oxides of divalent Mn or Ni, the gap in r²SCAN with a U was mostly too narrow, by up to 1.8 eV.", "r²SCAN+U can choose the wrong magnetic order, or give one to a crystal that really has none."], "caution": "Some of these results are doubtful; see the notes after them.", "structure": {"cell": {"a": 5.451, "b": 8.965, "c": 8.966, "alpha": 68.46, "beta": 84.95, "gamma": 85.05}, "sites": [["Ni", "1a", 0, 0, 0], ["Ni", "1a", 0.0001, 0.2518, 0.2455], ["Ni", "1a", 0.0835, 0.3993, 0.8997], ["Ni", "1a", 0.0905, 0.8975, 0.3956], ["Ni", "1a", 0.4858, 0.7485, 0.2519], ["Ni", "1a", 0.4893, 0.2515, 0.7458], ["Ni", "1a", 0.5897, 0.3985, 0.3972], ["Ni", "1a", 0.9915, 0.7474, 0.7457], ["Ti", "1a", 0.005, 0.5004, 0.5012], ["Ti", "1a", 0.0681, 0.6601, 0.1458], ["Ti", "1a", 0.0774, 0.1449, 0.6452], ["Ti", "1a", 0.4944, 0.496, 0.0044], ["Ti", "1a", 0.4962, 0.0093, 0.4869], ["Ti", "1a", 0.5784, 0.6422, 0.6475], ["Ti", "1a", 0.5837, 0.9023, 0.8933], ["Ti", "1a", 0.6036, 0.1453, 0.1349], ["O", "1a", 0.131, 0.3505, 0.691], ["O", "1a", 0.1367, 0.9592, 0.5976], ["O", "1a", 0.137, 0.842, 0.1994], ["O", "1a", 0.1466, 0.4656, 0.0994], ["O", "1a", 0.2763, 0.5448, 0.3553], ["O", "1a", 0.3014, 0.5994, 0.79], ["O", "1a", 0.3043, 0.0392, 0.8477], ["O", "1a", 0.3153, 0.1017, 0.2915], ["O", "1a", 0.439, 0.1908, 0.5438], ["O", "1a", 0.4465, 0.2949, 0.957], ["O", "1a", 0.446, 0.7031, 0.0336], ["O", "1a", 0.45, 0.7941, 0.4604], ["O", "1a", 0.6271, 0.8592, 0.6963], ["O", "1a", 0.6273, 0.9548, 0.0929], ["O", "1a", 0.6348, 0.3591, 0.1877], ["O", "1a", 0.6373, 0.458, 0.5986], ["O", "1a", 0.7693, 0.5489, 0.8523], ["O", "1a", 0.7798, 0.0472, 0.3519], ["O", "1a", 0.7978, 0.0968, 0.7887], ["O", "1a", 0.8012, 0.5997, 0.2932], ["O", "1a", 0.9344, 0.1996, 0.0493], ["O", "1a", 0.9334, 0.791, 0.9523], ["O", "1a", 0.9392, 0.6882, 0.5479], ["O", "1a", 0.9476, 0.2921, 0.4586]], "relaxed_in": "r²SCAN+U (U = 2.4 eV on Ni and 1.4 eV on Ti)", "before_relaxation": {"source": "a calculated one from the Materials Project", "space_group": "P1", "cell": {"a": 5.503, "b": 9.023, "c": 9.026, "alpha": 68.4, "beta": 84.68, "gamma": 84.88}, "sites": [["Ni", "1a", 0, 0, 0], ["Ni", "1a", 0.0002, 0.2529, 0.2447], ["Ni", "1a", 0.0832, 0.4006, 0.8996], ["Ni", "1a", 0.0911, 0.8979, 0.395], ["Ni", "1a", 0.4859, 0.7485, 0.2509], ["Ni", "1a", 0.4885, 0.2521, 0.7451], ["Ni", "1a", 0.5894, 0.399, 0.3968], ["Ni", "1a", 0.989, 0.7478, 0.745], ["Ti", "1a", 0.0062, 0.5016, 0.5005], ["Ti", "1a", 0.066, 0.661, 0.1441], ["Ti", "1a", 0.0747, 0.146, 0.6439], ["Ti", "1a", 0.4952, 0.4971, 0.0041], ["Ti", "1a", 0.4957, 0.0113, 0.4855], ["Ti", "1a", 0.5759, 0.642, 0.6461], ["Ti", "1a", 0.5821, 0.9024, 0.8914], ["Ti", "1a", 0.6027, 0.1455, 0.1333], ["O", "1a", 0.1308, 0.3523, 0.6897], ["O", "1a", 0.1353, 0.9598, 0.5986], ["O", "1a", 0.1376, 0.8415, 0.1989], ["O", "1a", 0.147, 0.4669, 0.0985], ["O", "1a", 0.2758, 0.5447, 0.3554], ["O", "1a", 0.3006, 0.6007, 0.7887], ["O", "1a", 0.3063, 0.039, 0.8492], ["O", "1a", 0.3159, 0.1025, 0.2918], ["O", "1a", 0.4395, 0.1907, 0.5438], ["O", "1a", 0.4463, 0.2945, 0.9567], ["O", "1a", 0.4491, 0.7041, 0.0316], ["O", "1a", 0.4491, 0.7939, 0.4604], ["O", "1a", 0.6256, 0.861, 0.6971], ["O", "1a", 0.6283, 0.9554, 0.0939], ["O", "1a", 0.6333, 0.3608, 0.1864], ["O", "1a", 0.6352, 0.4586, 0.5977], ["O", "1a", 0.7677, 0.5488, 0.8514], ["O", "1a", 0.7796, 0.0471, 0.3531], ["O", "1a", 0.7992, 0.0978, 0.7888], ["O", "1a", 0.8012, 0.6001, 0.2915], ["O", "1a", 0.9322, 0.2004, 0.0493], ["O", "1a", 0.9347, 0.7911, 0.9519], ["O", "1a", 0.938, 0.6888, 0.5466], ["O", "1a", 0.9471, 0.2915, 0.4586]]}}, "values": {"formation_energy_eV_per_atom": -2.464, "energy_above_hull_meV_per_atom": 18, "band_gap_eV": 2.59, "gap_is_direct": false, "least_direct_gap_eV": 2.67, "density_g_per_cm3": 5.07, "volume_Å3_per_atom": 10.13, "magnetic_order": "ferrimagnetic", "kind_of_order_is_decided_in_this_method": false, "net_moment_μB_per_formula_unit": 1.5, "dimensions_of_bonding": 3, "is_polar": true, "nearest_neighbours_Å": {"Ti–O": 1.84, "Ni–O": 1.99}, "neighbours": {"Ni1, Ni2, Ni3, Ni4, Ni5, Ni6, Ni7 and Ni8": "6 O at 1.99 to 2.17 Å [NiO₆ octahedron, angles 77 to 105°]", "Ti1, Ti2, Ti3, Ti4, Ti5, Ti6, Ti7 and Ti8": "6 O at 1.84 to 2.21 Å [TiO₆ octahedron, uneven bonds, angles 76 to 105°]", "O1, O4, O8, O10, O12, O17 and O23": "2 Ti at 1.88 to 2.10 Å and 2 Ni at 2.05 to 2.16 Å", "O2, O5, O6, O9, O15, O16, O18, O20 and O24": "2 Ti (1 at 1.84 to 1.87 and 1 at 2.09 to 2.16 Å) and 2 Ni at 2.02 to 2.16 Å", "O3 and O21": "1 Ti at 1.93 to 1.94 Å and 3 Ni at 1.99 to 2.05 Å", "O7": "2 Ti at 1.85 and 2.16 Å and 2 Ni at 2.02 and 2.09 Å", "O11": "3 Ti (1 at 1.94, 1 at 1.96 and 1 at 2.21 Å) and 1 Ni at 2.17 Å", "O13": "3 Ti (1 at 1.93, 1 at 2.01 and 1 at 2.19 Å) and 1 Ni at 2.15 Å", "O14, O19 and O22": "2 Ti at 1.87 to 2.09 Å and 2 Ni at 2.02 to 2.14 Å"}, "shortest_distances_of_other_pairs_Å": {"Ni–Ti": 2.8, "Ni–Ni": 2.89, "Ti–Ti": 2.95}, "lowest_mixture_of_other_formulas": [{"formula": "Ni2TiO4", "space_group": "Fd-3m", "share_of_atoms": 0.7, "formation_energy_eV_per_atom": -2.122, "structure_is_from": "Alexandria"}, {"formula": "TiO2", "space_group": "I4_1/amd", "share_of_atoms": 0.3, "formation_energy_eV_per_atom": -3.301, "structure_is_from": "the Materials Project"}], "energy_above_that_mixture_meV_per_atom": 12}, "measured": ["Measured on NiTiO3 (hexagonal, R-3): density 5 g/cm³ (298 K).", "Measured on NiTiO3 (R-3): density 5.08 g/cm³.", "Measured on NiTiO3 (R-3): formation enthalpy -1202.4 kJ/mol, or -2.4924 eV/atom (298 K).", "Measured on NiTiO3 (R-3): formation enthalpy -1202 kJ/mol, or -2.492 eV/atom (298 K, Kubaschewski's thermochemical tables).", "Measured on NiTiO3 (R-3): formation enthalpy -1201 kJ/mol (298 K).", "Measured on TiNiO3 (R-3): saturation moment per atom 0.446 μB (in a saturating field, 1.5 K, pulsed-field magnetisation).", "Measured on TiNiO3 (R-3): volume 10.08 Å³/atom (diffraction).", "Measured on TiNiO3 (R-3): volume 10.11 Å³/atom (diffraction)."], "notes_on_the_results": {"notes": ["Through its 6 O, each Ni shares a face with 1 Ti, edges with 0 to 3 Ni and 0 to 3 Ti, and corners with 0 to 8 Ni (Ni–O–Ni 117 to 132°) and 1 to 9 Ti. Through its 6 O, each Ti shares a face with 1 Ni, edges with 0 to 3 Ni and 0 to 3 Ti, and corners with 1 to 9 Ni and 0 to 8 Ti (Ti–O–Ti 123 to 136°).", "The crystal lies 18 meV per atom above another structure of this formula, a measured one (COD 9007389) in space group R-3. That structure has a formation energy of −2.482 eV per atom and 10.1 Å³ per atom, and is listed with 10 atoms in its primitive cell. On its own mesh of k-points, that structure's gap is 3.0 eV in r²SCAN+U (a full calculation may find another magnetic order, and a gap that differs by about 1 eV).", "The TiO₂ in the mixture lies 8 meV per atom below its usual form, which is in space group P4_2/mnm (COD 9001681).", "The magnetic order is undecided, since the lowest states are too close to rank with confidence.", "The gap depends on the order: in r²SCAN+U and on the same k-points, another state, with opposed spins and no net moment, has a gap that is 0.06 eV wider.", "Occupations of the d shells' natural orbitals, out of 1 for each spin, with U = 2.4 eV on Ni and 1.4 eV on Ti: Ni1, majority 1.00, 0.99 × 4 and minority 0.99 × 3, 0.17, 0.15; Ni2, majority 1.00 × 3, 0.99 × 2 and minority 1.00, 0.99 × 2, 0.15, 0.13; Ni3, majority 1.00 × 3, 0.99 × 2 and minority 1.00, 0.99 × 2, 0.15, 0.13; Ni4, majority 1.00 × 3, 0.99 × 2 and minority 1.00, 0.99 × 2, 0.15, 0.13. Other sites are left out.", "The band gap runs from the top of the valence bands at the zone-boundary point k = (0, 0.5, 0.5) in the majority spin to the bottom of the conduction bands at the zone-boundary point k = (0, 0, 0.5) in the other. The least direct gap within one spin lies at the zone-boundary point k = (0, 0, 0.5). Here k is in the reciprocal axes of the conventional cell."]}, "run_times": {"relaxation_and_ground_state": ["The learned potential PET-OMat, first guess at the structure, which DFT may not use (40 atoms): 15 s on 4 vCPUs (AMD EPYC).", "r²SCAN+U single point, 59 runs: from 16 s (40 atoms, 36 k-points, light settings) to 4.5 min (80 atoms, 56 k-points, spin-polarised) on 16 vCPUs (AMD EPYC), summing to 59 min.", "r²SCAN+U relaxation (40 atoms, 36 k-points, spin-polarised, 6 steps): 69 s on 16 vCPUs (AMD EPYC).", "r²SCAN+U single point with band energies, 2 runs (40 atoms, 112 k-points, spin-polarised): 2.6 min (bands at 14 k-points) and 2.9 min (bands at 70 k-points) on 16 vCPUs (AMD EPYC).", "Together these used 18 vCPU-hours."]}}